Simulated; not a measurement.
{"formula": "Pd2PtAg", "space_group": "Cmmm", "property": "optical response and colour of a metal", "method": {"name": "r²SCAN", "program": "dft", "known_error": "In our tests on 21 metals, its reflectance near 633 nm missed the measured one by 4 percentage points in the median, but by 19 to 28 in copper, TiN and AuAl₂, and in an earlier test by 38 in VN."}, "notes": ["The spectrum is that of independent particles, without local fields or spin–orbit coupling. The free electrons' damping isn't calculated, but taken as 0.1 eV. The transitions between bands are smeared by 0.1 eV, and their lifetimes, which would smooth peaks and dips, are left out.", "A reflectance is a flat surface's at normal incidence, and the colour is that of its mirror reflection in daylight. They and ε are means over polarisations. The film is free-standing and has that mean ε, and the sunlight is AM1.5G. The sphere is far smaller than the wavelength, and a value for a range is a mean over photon energy.", "r²SCAN puts the filled d bands of Ag too high, so any transitions from them begin too low, in a true metal by some tenths of an eV.", "The lowest plasmon is taken as the first energy at which ε₁ rises through zero with an ε₂ under 2, or under 5 if that zero is sharp. The strongest peak of energy loss can lie far higher. Over 8 eV ε₁ often grazes zero, so the plasmon can be many eV wide, and another zero could have counted. Its energy hasn't been tested against measurement."], "values": {"unscreened_plasma_energy_of_free_electrons_eV": 6.4, "least_unscreened_plasma_energy_over_polarisations_eV": 5.79, "polarisation_of_plasmon_and_onset": "along c", "lowest_plasmon_eV": 23.9, "interband_onset_eV": null, "reflectance_percent": {"450 nm": 60, "550 nm": 65, "633 nm": 70, "650 nm": 71}, "permittivity_at_633_nm": {"ε1": -13, "ε2": 15}, "interband_ε2": {"0.5 eV": 110, "0.75 eV": 51, "1 eV": 32, "1.25 eV": 22, "1.5 eV": 19, "2 eV": 14, "3 eV": 9.1, "5 eV": 5.1}, "plasmonic_quality_−ε1/ε2_at_633_nm": 0.87, "colour_CIELAB": {"L*": 85, "a*": 1, "b*": 5, "C*": 5}, "sunlight_absorbed_by_an_opaque_piece_percent": 26, "daylight_through_a_10_nm_film_percent": 28, "width_of_hyperbolic_range_eV": 0.0, "absorption_of_a_small_sphere_in_water_um2_per_um3": {"400 to 700 nm": 19, "700 to 1350 nm": 3.1}, "mean_interband_ε2_from_800_to_2500_nm": 39}, "structure": {"cell": {"a": 5.629, "b": 7.932, "c": 2.767}, "sites": [["Pd", "4e", 0.25, 0.25, 0], ["Pt", "2c", 0.5, 0, 0.5], ["Ag", "2d", 0, 0, 0.5]], "relaxed_in": "r²SCAN", "starting_structure": "a calculated one, made by putting other elements into a structure from the Materials Project or the Crystallography Open Database and relaxing it with the learned potential PET-OMat"}, "ground_state": {"method": "r²SCAN", "program": "dft", "energy_above_hull_meV_per_atom": 0, "magnetic_order": "none"}, "notes_on_the_results": {"notes": ["The DFT code found the electrons' ground state again for the spectrum, with its own PAW datasets, at the structure that an earlier build had relaxed. The spectrum's ε₁ includes, at each photon energy, the part from the empty bands above those that are summed, and from the atoms' cores where their datasets allow that.", "The free electrons' plasma energy is 6.40 eV (5.8 along a, 5.9 along b and 7.4 along c). The plasmon is given for light polarised along c, where the crystal conducts best. That polarisation's ε₁ first rises through zero at 7.34 eV, but with an ε₂ of 2.7 that is too damped to count as a plasmon. With such a loss a zero counts only if its width is under a fifth of its energy, and this one's width is 6.00 eV. The lowest zero that is sharp, or has little loss, is the plasmon at 23.90 eV.", "For light polarised along c, the ε₂ of the transitions between bands is already over 1 at 0.3 eV, the lowest energy that is looked at, so no onset is given. A clear window, in which it stays under 1 just above the plasmon, is looked for only where the plasmon lies under 5 eV.", "At 633 nm, depending on the polarisation, it reflects 67% along a, 70% along b and 72% along c, a contrast of 4 points by the unrounded values.", "The absorption of a small sphere of it in water has no strong, clear peak between 0.5 and 5 eV, but rises to 92 μm² per μm³ by 5 eV. The sphere's plasmon needs ε₁ near −3.5 and a small ε₂.", "From 7.21 eV to 7.34 eV, ε₁ is negative for one polarisation and positive for another. But to count as hyperbolic it has to be larger in size than ε₂ in both, and no such range is 0.05 eV wide. Within that stretch it comes nearest at 7.28 eV, where ε is 0.01 + 2.8i along a, 0.06 + 2.7i along b and −0.05 + 2.7i along c."]}, "run_times": {"this_property": ["r²SCAN single point with independent-particle optics (4 atoms, 960 k-points, 37 empty bands, k·p interpolation between 480 of the k-points): 27 s on 16 vCPUs (Intel Xeon)."]}}